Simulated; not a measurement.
{"formula": "TlMnCrS3", "space_group": "P2_1/m", "property": "magnetic ground state among collinear orders", "method": {"name": "r²SCAN", "program": "dft", "known_error": "On insulators without a U in our tests, it told rightly whether a magnet has a net moment or is an antiferromagnet in 124 of 135, missed measured ordered moments by 0.4 μB on average, and gave an order to 9 of 22 that really have none. Its competing phases and elements may have used any of our builds. Put on one zero, their energies agreed within 0.13 meV per atom in nine of ten, but about one magnetic run in fifty ended in another state."}, "notes": ["The moments are spins alone, and a site's is that within a sphere whose radius is about 0.4 of its atom's shortest bond.", "A label such as S1 counts that element's sites, in the structure's order.", "The values with spin–orbit coupling rest on a further run, with no atom moved and the spins started along c. All the others leave it out.", "With spin–orbit coupling a gap in r²SCAN is usually too narrow, so it needn't be nearer the real one than the gap without."], "caution": "Some of these results are doubtful; see the notes after them.", "values": {"magnetic_order": "antiferromagnetic", "kind_of_order_is_decided_in_this_method": true, "net_moment_μB_per_formula_unit": 0.0, "site_moments_μB": {"Mn": [3.81, -3.81], "Cr": [2.72, -2.72], "S1": [0.07, -0.07], "S2": [0.05, -0.05], "S3": [0.12, -0.12]}, "with_spin_orbit": {"sizes_of_spin_moments_μB": {"Mn": 3.81, "Cr": 2.72}}, "without_it_on_the_same_k_points": {"sizes_of_spin_moments_μB": {"Mn": 3.81, "Cr": 2.72}}, "list_of_orders": [{"order": "the ground state's order (spins opposed in all of the Mn–Mn pairs at 2.78 Å, all of the Cr–Mn pairs at 3.05 Å, none of the Cr–Cr pairs at 3.55 Å and all of the Cr–Mn pairs at 6.83 Å)", "energy_meV_per_magnetic_atom": -313}, {"order": "spins opposed in all of the Mn–Mn pairs at 2.78 Å, all of the Cr–Mn pairs at 3.05 Å, none of the Cr–Cr pairs at 3.55 Å and none of the Cr–Mn pairs at 6.83 Å", "energy_meV_per_magnetic_atom": -313}, {"order": "spins opposed in all of the Mn–Mn pairs at 2.78 Å, all of the Cr–Mn pairs at 3.05 Å, all of the Cr–Cr pairs at 3.55 Å and none of the Cr–Mn pairs at 6.83 Å", "energy_meV_per_magnetic_atom": -299}, {"order": "Cr opposed to Mn (spins opposed in none of the Mn–Mn pairs at 2.78 Å, all of the Cr–Mn pairs at 3.05 Å, none of the Cr–Cr pairs at 3.55 Å and all of the Cr–Mn pairs at 6.83 Å)", "energy_meV_per_magnetic_atom": -143}, {"order": "parallel spins", "energy_meV_per_magnetic_atom": 0}]}, "structure": {"cell": {"a": 8.104, "b": 3.682, "c": 9.829, "beta": 117.12}, "sites": [["Tl", "2e", 0, 0.25, 0.2607], ["Mn", "2e", 0.4522, 0.25, 0.882], ["Cr", "2e", 0.5364, 0.25, 0.3616], ["S", "2e", 0.2518, 0.25, 0.6242], ["S", "2e", 0.344, 0.25, 0.0696], ["S", "2e", 0.6559, 0.25, 0.6303]], "relaxed_in": "r²SCAN", "starting_structure": "a calculated one from the Alexandria database"}, "ground_state": {"method": "r²SCAN", "program": "dft", "energy_above_hull_meV_per_atom": 33}, "notes_on_the_results": {"notes": ["By their coarse meshes of k-points, the list's energies can be several meV off.", "Spins are opposed in all of the Mn–Mn pairs at 2.78 Å and in all of the Cr–Mn pairs at 3.05 Å.", "This is the lowest state found from 34 collinear starts. The list's distances and energies, per Mn or Cr atom, are from rougher runs with fewer k-points, on one structure close to the final one. With the two compared states relaxed and with the full k-points, this state lies 242 meV per Mn or Cr atom below parallel spins. The list leaves out further states, from −195 up.", "Without a U, the gap in r²SCAN of a compound with moments on an open d shell can be several times too narrow."]}}